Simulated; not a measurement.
{"formula": "RhGeTe4", "space_group": "C2/m", "property": "orbital make-up of the electronic states", "method": {"name": "r²SCAN+rVV10, with Löwdin's projections of the states", "program": "our DFT code", "known_error": "In our tests on 61 crystals, our DFT code and VASP agreed within 0.05 eV on a centre and 1 point on a share nine times in ten, but another choice of orbitals often changes a share by 10 to 60% of itself, and typically moves a centre by 0.1 eV, or by 0.3 for an early metal's d and 0.7 for a metal's p."}, "notes": ["Our DFT code projects the states on free atoms' orbitals, made orthogonal by Löwdin's method, and our own script averages over energy, so counts and shares are approximate.", "A shell's centre is the mean energy of the middle 80% of its filled states, over all its element's atoms, and its marks are the means around their 10% and 90% points. Its count includes its share of the bonds, so a formally empty shell has one too.", "Energies are from the Fermi level, and states are counted down to −12 eV, or −17 for Ge 4s, Ge 4p, Te 5s and Te 5p. A shell may have gaps between its marks, so its centre is a mean and needn't be a level. Weight in a distant band can pull a mark far out, and the centre too.", "Densities of states are of both spins, and are converged to about 5%, except beside narrow peaks and in dips. Those at the Fermi level are averaged over about 0.1 eV, so beside a steep edge they take in its tail.", "The rest of the states lies in shells that aren't named, such as most elements' outer s, or in no orbital, as between the atoms. Most metals' empty p shells aren't projected on, so their neighbours' counts and shares take in part of that weight.", "These states are calculated without spin–orbit coupling, which would split Te 5p."], "values": {"filled_shells": {"Rh 4d": {"electrons_per_atom": 8.3, "centre_eV": -2.86, "lower_mark_eV": -4.8, "upper_mark_eV": -1.3}, "Ge 4s": {"electrons_per_atom": 1.6, "centre_eV": -8.59, "lower_mark_eV": -13.0, "upper_mark_eV": -3.4}, "Ge 4p": {"electrons_per_atom": 2.5, "centre_eV": null, "lower_mark_eV": null, "upper_mark_eV": -1.1}, "Te 5s": {"electrons_per_atom": 1.8, "centre_eV": -11.42, "lower_mark_eV": -12.9, "upper_mark_eV": -6.5}, "Te 5p": {"electrons_per_atom": 4.1, "centre_eV": -3.16, "lower_mark_eV": -6.1, "upper_mark_eV": -0.7}}, "states_at_the_fermi_level_per_eV_per_atom": 0.44, "mean_states_per_eV_per_atom_in_ranges_from_the_fermi_level": {"−1.5 to 0 eV": 0.63, "−0.3 to 0 eV": 0.51, "0 to 0.3 eV": 0.35, "0 to 1.5 eV": 0.41}, "shares_at_the_fermi_level_percent": {"Te 5p": 79, "Rh 4d": 10, "Ge 4p": 4, "Te 5s": 2, "Ge 4s": 2, "the rest": 3}, "states_at_the_fermi_level_per_eV_per_atom_of_its_element": {"Rh 4d": 0.27, "Ge 4s": 0.041, "Ge 4p": 0.11, "Te 5s": 0.015, "Te 5p": 0.52}}, "structure": {"cell": {"a": 13.031, "b": 4.027, "c": 6.912, "beta": 122.34}, "sites": [["Rh", "2a", 0, 0, 0], ["Ge", "2d", 0, 0.5, 0.5], ["Te", "4i", 0.1373, 0, 0.4536], ["Te", "4i", 0.3734, 0, 0.0258]], "relaxed_in": "r²SCAN+rVV10", "starting_structure": "a calculated one from the Alexandria database"}, "ground_state": {"method": "r²SCAN+rVV10", "program": "our DFT code", "energy_above_hull_meV_per_atom": 32, "magnetic_order": "none"}, "notes_on_the_results": {"notes": ["Part of Ge 4p lies far down, among the s bands, which pull its lower mark down to −11.8 eV, and can pull its centre too, which comes out at −4.58 eV, so neither is given as a value.", "Within 1.5 eV of the Fermi level the density of states, per eV and atom and averaged over about 0.1 eV, is highest (0.96) at the lower end of that range. Within 1.5 eV of the Fermi level it is lowest (0.31) at +0.25 eV."]}, "run_times": {"this_property": ["Our DFT code, r²SCAN+rVV10 single point with density of states (6 atoms, 10×10×10 k-mesh, 19×19×19 k-mesh for the density of states): 75 s on 16 vCPUs (AMD EPYC)."]}}